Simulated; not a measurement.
{"formula": "CdIn2NpCl8", "space_group": "P2/m", "property": "magnetic ordering temperature, exchange couplings and magnons", "method": {"name": "r²SCAN+U (U = 1 eV on Np) fit to collinear orders' energies, with a classical Monte Carlo", "program": "The DFT code and UppASD 6.0.2", "known_error": "Our tests had too few crystals with such spins to give its error."}, "notes": ["These values belong to the calculated collinear order, which may well not be the real one, and another order would have others.", "The couplings are from the energies of collinear orders, with the relaxed crystal held. 12 runs were made, in cells of up to 24 atoms. The k-meshes have 16 to 18 points.", "The Curie–Weiss temperature is much rougher than an ordering temperature, and can have the wrong sign where couplings compete.", "With the same couplings, quantum spins S would have mean-field and Curie–Weiss temperatures (S + 1)/S times as large as these classical ones.", "With a U the couplings and magnons may still be too strong. Classical spins order too low, which can hide that in the temperature.", "The remaining notes are on the crystal's structure and ground state.", "The ground state's moments on neptunium are the spins alone, without the orbital moments that spin–orbit coupling brings. The real moments on neptunium, and their order, may be quite different, or they may vanish.", "r²SCAN+U can choose the wrong magnetic order, or give one to a crystal that really has none."], "caution": "Some of these results are doubtful; see the notes after them.", "values": {"neel_temperature_K": null}, "structure": {"cell": {"a": 6.606, "b": 8.288, "c": 7.021, "beta": 92.52}, "sites": [["Cd", "1a", 0, 0, 0], ["In", "2l", 0.5, 0.2345, 0.5], ["Np", "1b", 0, 0.5, 0], ["Cl", "2m", 0.2031, 0, 0.2989], ["Cl", "2n", 0.2132, 0.5, 0.3204], ["Cl", "4o", 0.2295, 0.2665, 0.8708]], "relaxed_in": "r²SCAN+U (U = 1 eV on Np)", "starting_structure": "a calculated one from the Alexandria database"}, "ground_state": {"method": "r²SCAN+U", "program": "dft", "energy_above_hull_meV_per_atom": 142, "magnetic_order": "antiferromagnetic", "kind_of_order_is_decided_in_this_method": false}, "notes_on_the_results": {"notes": ["The fit is too poor for any of the figures below to be given as a value. Such a misfit comes from couplings of more than two spins, from orbitals that are filled differently in different orders, or from longer couplings than could be fitted.", "They are fitted to E = −Σ J e·e over pairs of unit vectors, so a positive J favours parallel spins. There are 3 couplings, out to 8.3 Å, which take in those of longer bonds. Of the couplings, 1 is too small to tell from none, and taken as none. The fit misses the energies by 0.12 meV per spin, where those energies span 0.56 meV per spin. The spins are Np 3.0 μB, by the orders' net moments. Spin–orbit coupling is left out, and the functional describes the f moments of Np badly, so what follows may be far from the truth.", "The chief couplings in meV, each with the first atom's number of such neighbours and how their spins lie: Np–Np −0.15 (2 at 6.61 Å, parallel), −0.13 (2 at 7.02 Å, opposed).", "All of one atom's couplings add up to: Np −0.03 meV. In such a sum each counts as positive where it favours this order. In the model, parallel spins lie 0.27 meV per spin above this order, with the structure held.", "Cooled in UppASD, the model ends in a spiral or canted state, 0.29 meV per spin below this order. In that state the Np–Np pairs at 6.61 Å that are parallel in this order have a mean cosine of −1.00.", "In a classical Monte Carlo (UppASD) the cooled state orders at 0.90 K, against 2.1 K in mean field. That state isn't the collinear order that was calculated. In one direction its order has next to no stiffness, since its layers or chains are hardly coupled or since couplings cancel, and a lone layer or chain of such spins never quite orders. So the Monte Carlo's figure is only an estimate: the temperature at which the order spreads across the finite sample that was simulated, or across one of its layers. Whether and where the real crystal orders would depend on its anisotropy and on quantum fluctuations, which are left out. The Curie–Weiss temperature is −2.1 K for these classical spins.", "The remaining notes are on the crystal's structure and ground state.", "The magnetic order is undecided, since the lowest states are too close to rank with confidence."]}, "run_times": {"this_property": ["r²SCAN+U single point, 12 runs (24 atoms, spin-polarised): from 12 s (18 k-points) to 84 s (16 k-points) on 16 vCPUs, summing to 8.4 min.", "UppASD, classical Heisenberg Monte Carlo temperature scan with the model's ground state (2 spins and 4 couplings per cell, supercells of some thousands of spins): 20 s on 16 vCPUs (Intel Xeon).", "Together these used 2.3 vCPU-hours."]}}